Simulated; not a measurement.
{"material": "amorphous Ta₇₄Hf₂₆ oxide", "family": "amorphous high-κ oxides", "design": {"base": "Ta", "second": "Hf", "second_percent": 26, "third": null, "third_percent": 0, "fourth": null, "fourth_percent": 0, "nitrogen": 0}, "nominal_atomic_percent": {"Hf": 7.72, "O": 70.33, "Ta": 21.96}, "method": "The learned potential PET-MAD-S 1.6 cooled 6 melts of about 100 atoms (starting temperature 4300 to 4400 K) at 94 to 97 K/ps, with its pressure corrected to DFT's, to 45% of their starting temperature, and then to 300 K in a few ps. r²SCAN+rVV10 then relaxed each glass's atoms and volume at 0 K. Springs kept the hot anions from pairing. So fast a quench leaves more disorder than a real glass has, and the composition may really crystallise or unmix. VASP then calculated the cells in r²SCAN+rVV10 at one k-point, without spin. A cell counts as relaxed if no force is over 0.15 eV/Å. A learned potential proposes how the ions follow a strain or a field, and directions in which it slides are pinned. That can leave one cell's modulus a fifth too high. The moduli are Voigt's averages, an upper bound. Neighbours are counted within 1.32 times the cation's usual distance to its three nearest anions, and their means are over the cations. The mean bond length averages each kind of bond's median. The formation energy is from the elements' crystals and molecules, whose runs had their own cutoff and k-meshes, with no correction. The electrons' responses are plain r²SCAN's. The spectrum is of independent electrons on a finer mesh, with the empty bands raised by HSE06's shift. Tauc's line is fitted where α is 30,000 to 200,000 per cm, and no gap is given where it ends well below the cells' lowest transitions. The index is at 633 nm, from ε∞ in a finite field, with that spectrum's dispersion.", "check_against_measurements": {"summary": "Against measurements on dense films and bulk glasses of oxides and oxynitrides, this method's mean error, and its root-mean-square error in a change, were: density 1% low and 5% (45 cases); Young's modulus 18% low and 21% (29 cases); index 1% high and 3% (34 cases); dielectric constant κ 3% low and 37% (76 cases); Tauc gap 13% low and 23% (31 cases, and 1 with no value). Over amorphous materials of all sorts, they were 1% high and 2% for 50 bond lengths, and 1% high and 13% for 53 coordination numbers. No formation energy or thermal conductivity was compared.", "properties": {"density": {"bar": "met", "least_change_taken_as_resolved": "12%"}, "Young's modulus": {"bar": "missed, with an error in a change of 21% (23% among films), against a bar of 11% and 64% for predicting no change", "least_change_taken_as_resolved": "26%"}, "refractive index": {"bar": "missed, with an error in a change of 4.1% among films, against a bar of 3.5% and 19% for predicting no change", "least_change_taken_as_resolved": "7%"}, "dielectric constant κ": {"bar": "missed, with an error in a change of 37% (45% among films), against a bar of 15% and 90% for predicting no change", "least_change_taken_as_resolved": "57%"}, "Tauc gap": {"bar": "missed, with an error in a change of 23%, against a bar of 9% and 39% for predicting no change", "least_change_taken_as_resolved": "26%"}, "mean bond length": {"bar": "missed, with an error in a change of 2.7% among films, against a bar of 2% and 22% for predicting no change", "least_change_taken_as_resolved": "4%"}, "mean coordination number": {"bar": "missed, with an error in a change of 13% (15% among films), against a bar of 10% and 69% for predicting no change", "least_change_taken_as_resolved": "17%"}}}, "density_g_per_cm3": {"mean": 8.025, "standard_error": 0.058, "cells": 6}, "youngs_modulus_gpa": {"mean": 106.188, "standard_error": 5.218, "cells": 6}, "refractive_index": {"mean": 2.113, "standard_error": 0.011, "cells": 4}, "static_dielectric_constant": {"mean": 20.215, "standard_error": 2.468, "cells": 4}, "tauc_gap_ev": {"mean": 4.649, "standard_error": 0.042, "cells": 4}, "mean_coordination": {"mean": 5.866, "standard_error": 0.073, "cells": 6}, "mean_bond_length_angstrom": {"mean": 2.003, "standard_error": 0.006, "cells": 6}, "formation_energy_ev_per_atom": {"mean": -3.188, "standard_error": 0.002, "cells": 6}, "reuss_lower_bound_on_youngs_modulus_gpa": 91.544, "neighbours": {"Hf": {"O": {"number": 6.298, "median_distance_angstrom": 2.1}}, "O": {"Hf": {"number": 0.698, "median_distance_angstrom": 2.1}, "Ta": {"number": 1.778, "median_distance_angstrom": 1.966}}, "Ta": {"O": {"number": 5.712, "median_distance_angstrom": 1.966}}}, "spectrum": {"note": "Near and below the gap it includes the defect states that so fast a quench leaves.", "photon_energy_ev": [3.6, 4.1, 4.6, 5.1, 5.6, 6.1, 6.6, 7.1, 7.6], "epsilon_2": [0.0, 0.0, 0.024, 0.448, 1.79, 3.726, 5.024, 5.554, 5.278]}, "notes_on_the_results": {"remarks": ["HSE06's highest filled and lowest empty levels at Γ, which may be a defect's, lie 4.52, 4.56, 4.65, 4.64 eV apart in the cells. It puts the six levels on each side of the gap 1.06 eV further apart, on average, than r²SCAN does.", "Tauc's line is fitted to the cells' mean r²SCAN spectrum of independent electrons, raised by that much, where α is 30,000 to 200,000 cm⁻¹. α first reaches 10,000 cm⁻¹ at 4.85 eV and 100,000 cm⁻¹ at 5.35 eV.", "The cells' own indices are 2.106, 2.111, 2.091, 2.144, and those cells' mean density is 8.055 g/cm³."]}, "run_times": ["melt and quench on the learned potential PET-MAD-S 1.6 (with VASP's single points, to correct its pressure), 6 runs (98 to 101 atoms): 5,950 to 6,920 s each on 4 vCPUs (AMD EPYC).", "r²SCAN+rVV10 relaxation in VASP, 6 runs (98 to 101 atoms): 544 to 2,208 s each on 16 vCPUs (AMD EPYC, Intel Xeon).", "r²SCAN response to a field in VASP, 4 runs (98 to 101 atoms): 1,351 to 2,554 s each on 16 vCPUs (AMD EPYC, Intel Xeon).", "r²SCAN+rVV10 force constants in VASP, 4 runs (98 to 101 atoms): 688 to 863 s each on 16 vCPUs (AMD EPYC).", "r²SCAN+rVV10 elastic constants in VASP, 6 runs (98 to 101 atoms): 892 to 2,229 s each on 16 vCPUs (AMD EPYC, Intel Xeon).", "HSE06 levels in VASP, 4 runs (98 to 101 atoms): 220 to 364 s each on 16 vCPUs (AMD EPYC, Intel Xeon).", "r²SCAN optical spectrum in VASP, 4 runs (98 to 101 atoms): 590 to 895 s each on 16 vCPUs (AMD EPYC)."]}